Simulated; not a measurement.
{"formula": "Zr2Fe2Ga", "space_group": "P4/mbm", "property": "relaxed structure and formation energy", "method": {"name": "r²SCAN", "program": "dft", "known_error": "On magnetic metals in our tests, it missed measured formation enthalpies by 0.08 eV per atom and volumes by 2% on average. Its competing phases and elements may have used any of our builds. Put on one zero, their energies agreed within 0.13 meV per atom in nine of ten, but about one magnetic run in fifty ended in another state."}, "notes": ["The hull is built from a list of measured and predicted phases of these elements, in the same method. Most of those were relaxed by a learned potential and then loosely by DFT, which in a few left the potential's cell as it was.", "In our tests the cohesive energies of 22 transition metals missed by 0.4 eV per atom on average, and a compound carries its elements' errors in proportion.", "The states at the Fermi level are averaged over about 0.1 eV.", "The formation energy is relative to ω-Zr (lower in r²SCAN than its usual form), ferromagnetic bcc Fe and α-Ga.", "Our list of phases has no other structure of this formula, so none was compared.", "r²SCAN puts the magnetic metals Cr, Fe and Co too low in energy beside many of their compounds, so one that has been made can seem unstable, most of all where that element is among its competing phases. In our tests, the formation energies of CoSb, Co₂P, Zr₂Co, HfCo₂, FeGe, FeSi and Cr₃Si lay about 0.1 to 0.2 eV per atom above measured ones, but those of Pt's alloys with Cr or Fe (CrPt₃, FePt, FePt₃ and Fe₃Pt) lay about as far below.", "r²SCAN can give a metal moments that are too large, or that the real one lacks, and can choose the wrong order."], "values": {"formation_energy_eV_per_atom": -0.182, "energy_above_hull_meV_per_atom": 227, "cohesive_energy_eV_per_atom": 4.89, "band_gap_eV": 0.0, "states_at_fermi_level_per_eV_per_atom": 0.83, "unenhanced_sommerfeld_coefficient_mJ_per_K2_per_mol_of_atoms": 1.96, "density_g_per_cm3": 7.16, "volume_Å3_per_atom": 16.87, "magnetic_order": "ferromagnetic", "kind_of_order_is_decided_in_this_method": true, "net_moment_μB_per_formula_unit": 3.25, "dimensions_of_bonding": 3, "is_polar": false, "nearest_neighbours_Å": {"Fe–Fe": 2.24, "Zr–Fe": 2.66, "Fe–Ga": 2.79}, "neighbours": {"Zr": "6 Fe (2 at 2.66 and 4 at 2.74 Å), 4 Ga at 3.09 Å and 7 Zr (2 at 3.51, 1 at 3.56 and 4 at 3.59 Å)", "Fe": "1 Fe at 2.24 Å, 6 Zr (2 at 2.66 and 4 at 2.74 Å) and 2 Ga at 2.79 Å", "Ga": "4 Fe at 2.79 Å and 8 Zr at 3.09 Å"}, "shortest_distances_of_other_pairs_Å": {"Ga–Ga": 3.51}, "lowest_mixture_of_other_formulas": [{"formula": "ZrFe2", "space_group": "Fd-3m", "share_of_atoms": 0.6, "formation_energy_eV_per_atom": -0.199, "structure_is_from": "the Materials Project"}, {"formula": "ZrGa", "space_group": "I4_1/amd", "share_of_atoms": 0.4, "formation_energy_eV_per_atom": -0.724, "structure_is_from": "the Materials Project"}], "energy_above_that_mixture_meV_per_atom": 227}, "structure": {"cell": {"a": 6.93, "c": 3.512}, "sites": [["Zr", "4g", 0.1816, 0.6816, 0], ["Fe", "4h", 0.3858, 0.8858, 0.5], ["Ga", "2b", 0, 0, 0.5]], "relaxed_in": "r²SCAN", "before_relaxation": {"source": "a guess, made by putting other elements into a known structure and scaling its cell", "space_group": "P4/mbm", "cell": {"a": 7.079, "c": 3.27}, "sites": [["Zr", "4g", 0.1676, 0.6676, 0], ["Fe", "4h", 0.3752, 0.8752, 0.5], ["Ga", "2b", 0, 0, 0.5]]}}, "notes_on_the_results": {"notes": ["DFT reaches this structure both by itself and after a learned potential has taken the relaxation's first steps. No distortion of lower symmetry was looked for, except any that an order of spins or orbitals brings, so the crystal may be unstable against one."]}, "run_times": {"relaxation_and_ground_state": ["The learned potential PET-OMat, first guess at the structure, which DFT may not use (10 atoms): 7 s on 4 vCPUs (AMD EPYC).", "r²SCAN single point, 4 runs (10 atoms, spin-polarised): from 25 s (72 k-points) to 58 s (256 k-points, light settings) on 4 vCPUs (AMD EPYC), summing to 2.8 min.", "r²SCAN relaxation, 7 runs (spin-polarised): from 16 s (10 atoms, 224 k-points, 9 steps) to 2.4 min (40 atoms, 64 k-points, 10 steps) on 16 vCPUs (AMD EPYC), summing to 7.3 min.", "r²SCAN relaxation, 2 runs (10 atoms, spin-polarised): 23 s (80 k-points, 5 steps) and 26 s (90 k-points, 6 steps) on 4 vCPUs (AMD EPYC).", "r²SCAN single point, 16 runs: from 8 s (10 atoms, 252 k-points, light settings) to 44 s (40 atoms, 16 k-points, spin-polarised) on 4 vCPUs (AMD EPYC), summing to 6.6 min.", "r²SCAN single point, 14 runs (spin-polarised): from 10 s (20 atoms, 128 k-points, light settings) to 73 s (40 atoms, 128 k-points) on 16 vCPUs (AMD EPYC), summing to 4.9 min.", "r²SCAN single point with band energies (10 atoms, 512 k-points, bands at 148 k-points, spin-polarised): 21 s on 16 vCPUs (AMD EPYC).", "Together these used 4.0 vCPU-hours."]}}